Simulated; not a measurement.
{"material": "amorphous SiO₂/largely crystalline HfO₂ with an oxide layer of B", "family": "dipole layers between amorphous silica and largely crystalline hafnia", "design": {"dopant": "B", "codopant": null, "share": 50}, "added_cations_1e14_per_cm2": {"B": 7.26}, "method": "Learned potentials made this structure. NEP89 quenched the two films, and PET-MAD relaxed them, and then, with every mass set to 25 u, melted the middle of the stack at 5000 K, held it at 3200 K for 4.5 ps, cooled it to 1400 K in 9 ps and then to 100 K, and relaxed it. r²SCAN at 500 eV (PAW, Γ point, dipole correction) then relaxed it for up to 12 steps, towards 0.12 eV/Å. Atoms tagged 0 stayed where the potentials put them, and those tagged 2 moved as one body. A threshold shift is the vacuum step of a blank, which is the same stack with a layer of HfO₂, less this stack's.", "check_against_measurements": "This method missed its check: for six elements, differences between mean shifts were 0.32 V off, where 0.25 was allowed and predicting no change gives 0.44. That supports a large change's direction, and not its size. The other quantities are unchecked. No measured shift was compared for B.", "limits": "There is no silicon channel, gate metal or fixed charge, and the layer was put at the interface by hand. The potentials have no explicit long-range electrostatics. PET-MAD's energies favour large dipoles more than r²SCAN's do, so it probably exaggerates differences between layers. The slab's free faces can set its gap.", "note": "This is one small glass. Its step scatters by about 0.8 V from glass to glass, so only the mean of many is a prediction. A state's shares are as the DFT code divides it among the atoms, and another division would give other shares.", "caution": "Some of these results are doubtful; see the notes after them.", "zero_of_the_shifts": "The blank only adds HfO₂ to HfO₂, which should shift nothing, yet its vacuum step lies 0.26 ± 0.05 V from that of the stack with no layer, for an unknown cause. So the zero of these shifts is unsure by about that much, and those from the blank were mostly more negative than the measured ones. This layer's mean shift is negative from the blank and positive from the stack with no layer, so the calculation doesn't show which way it moves a threshold.", "threshold_shift_of_all_cells_V": {"mean": -0.07, "standard_error": 0.08, "cells": 127, "mean_from_the_stack_with_no_layer": 0.189}, "r2SCAN": {"vacuum_step_hafnia_less_silica_eV": -1.624, "slab_gap_eV": 4.287, "highest_filled_state_shares": {"Si": 0.0, "O": 0.94, "Hf": 0.03, "B": 0.03}, "lowest_empty_state_shares": {"Si": 0.0, "O": 0.4, "Hf": 0.6, "B": 0.0}, "threshold_shift_V": 0.251, "largest_force_left_eV_per_angstrom": 0.148, "dopants": {"B": {"effective_coordination_number": 2.97, "oxygen_bond_angstrom": 1.367, "share_of_its_oxygens_on_Si": 0.16, "share_of_its_oxygens_on_Hf": 0.68}}, "Si_O_Si_bridges": 44, "oxygens_on_one_Si": 8, "O_O_bonds": 0}, "structure_from_the_learned_potentials": {"cell_angstrom": [10.5, 10.5, 29.0], "elements": "Si Si Si O Si O Si O O O O Si Si Si Si O O Si O Si Si O O Si O Si O O Si O O Si O Si O Si Si O Si Si Si O O O O O O O O Si O O O O Si O O O O O O O O O O O O O O O O O O Hf Hf O O O O O O O O O Hf O O O O O O O O Hf O O O Hf O Hf O O Hf O Hf Hf Hf O O O Hf O O Hf Hf O O Hf O O Hf Hf O O O Hf Hf O O Hf Hf O Hf O O O O Hf Hf O O Hf O O O B O O O O O O O B O B O B B B O B B O", "tags": "10111100011101110101110110100110100001000111000001010100100100000101011121111211211122212221211122121122112222222211222211212111121121211212122111111111111111111111", "positions_angstrom": [[2.9, 7.203, 11.41], [4.583, 10.281, 6.383], [5.433, 6.057, 11.222], [0.875, 0.425, 11.565], [9.431, 8.684, 12.415], [8.346, 3.744, 10.336], [7.96, 3.932, 8.769], [3.571, 0.845, 5.625], [2.392, 4.998, 7.887], [1.694, 4.028, 13.466], [5.881, 6.912, 9.924], [8.166, 6.148, 11.926], [2.43, 1.911, 6.142], [0.917, 1.58, 19.004], [4.414, 3.162, 10.692], [2.994, 0.622, 10.075], [4.439, 0.126, 7.986], [1.765, 4.459, 11.922], [9.932, 1.533, 7.642], [9.445, 3.738, 11.527], [9.79, 0.824, 11.458], [4.352, 6.906, 12.086], [4.771, 2.489, 9.164], [2.423, 10.426, 11.428], [5.125, 4.581, 10.662], [3.667, 1.329, 8.788], [3.158, 6.652, 9.905], [2.744, 3.464, 5.714], [8.448, 7.494, 6.94], [8.232, 7.614, 12.563], [3.416, 0.434, 12.617], [3.612, 7.319, 6.67], [1.881, 6.099, 12.024], [7.721, 10.218, 6.202], [0.664, 5.128, 6.022], [2.115, 6.365, 8.719], [6.062, 6.389, 8.409], [9.498, 2.253, 12.168], [2.249, 4.91, 6.263], [8.604, 1.15, 8.495], [9.87, 1.815, 6.038], [2.891, 3.602, 11.104], [10.154, 8.308, 10.954], [8.653, 6.34, 10.357], [9.361, 3.34, 5.7], [0.924, 1.578, 5.573], [7.606, 2.42, 8.31], [9.434, 7.773, 8.218], [8.337, 8.736, 5.9], [9.835, 7.259, 9.716], [4.711, 6.505, 7.549], [4.942, 2.133, 11.837], [7.852, 10.403, 7.814], [8.918, 10.212, 12.232], [9.651, 4.77, 6.444], [9.295, 4.494, 8.017], [0.665, 6.406, 9.403], [6.132, 10.405, 5.856], [3.072, 6.178, 5.614], [9.04, 4.931, 12.561], [4.128, 8.732, 6.084], [7.008, 7.414, 7.634], [8.808, 6.131, 6.11], [6.715, 4.896, 8.398], [2.352, 7.602, 7.68], [9.999, 8.663, 13.922], [8.712, 0.802, 5.458], [2.488, 8.776, 11.453], [2.51, 1.845, 7.769], [9.177, 0.863, 9.964], [6.653, 5.743, 12.2], [0.446, 4.085, 11.06], [8.692, 1.631, 23.468], [1.668, 9.775, 16.916], [8.893, 10.37, 19.132], [4.539, 6.846, 17.715], [5.506, 0.787, 13.696], [8.661, 3.382, 21.514], [2.908, 0.586, 17.623], [2.18, 1.497, 19.972], [1.007, 8.617, 23.542], [7.479, 0.568, 15.057], [6.904, 6.539, 18.679], [9.573, 5.087, 19.861], [4.816, 5.119, 21.998], [8.695, 8.624, 23.478], [8.659, 10.37, 21.522], [9.391, 1.981, 15.463], [5.936, 3.373, 21.702], [3.446, 1.624, 23.48], [8.664, 6.881, 21.512], [0.387, 0.224, 18.326], [0.691, 6.876, 21.712], [3.177, 3.392, 19.378], [9.702, 6.484, 17.698], [8.603, 0.287, 17.079], [3.447, 8.614, 23.468], [7.405, 6.872, 23.094], [4.652, 1.702, 19.781], [10.071, 5.128, 21.999], [1.144, 2.174, 14.742], [5.391, 1.259, 16.034], [7.4, 3.377, 23.094], [3.412, 6.853, 21.52], [3.253, 6.954, 19.273], [3.663, 10.319, 19.352], [10.072, 8.622, 22.011], [3.406, 10.376, 21.523], [3.407, 3.364, 21.514], [3.445, 5.11, 23.474], [10.072, 1.625, 22.006], [1.005, 1.625, 23.536], [1.002, 5.125, 23.532], [7.403, 10.374, 23.102], [8.962, 9.353, 15.529], [0.347, 0.138, 15.569], [0.684, 3.375, 21.716], [2.156, 10.371, 23.111], [6.256, 8.62, 23.526], [0.685, 10.372, 21.728], [5.646, 5.094, 17.977], [5.82, 1.738, 17.979], [6.25, 5.124, 23.523], [9.914, 8.608, 19.902], [8.692, 5.132, 23.465], [0.58, 4.835, 17.569], [6.157, 8.341, 17.696], [7.028, 4.715, 16.521], [2.784, 9.039, 15.335], [2.155, 6.867, 23.105], [8.7, 7.036, 19.424], [10.399, 8.561, 16.821], [4.815, 1.624, 22.004], [6.672, 3.698, 18.991], [6.253, 1.63, 23.527], [9.997, 1.807, 19.859], [4.571, 8.487, 19.911], [4.823, 8.618, 22.001], [8.486, 3.296, 19.475], [5.931, 10.374, 21.717], [5.405, 10.224, 18.213], [2.156, 3.371, 23.103], [5.937, 6.869, 21.703], [2.385, 8.719, 18.63], [0.974, 4.322, 15.733], [6.07, 0.877, 14.95], [4.402, 3.392, 17.771], [5.228, 8.729, 15.772], [7.477, 2.418, 16.691], [2.086, 5.184, 19.028], [7.612, 8.864, 19.031], [1.268, 2.954, 18.223], [1.389, 6.704, 17.033], [4.025, 8.892, 15.499], [7.638, 8.226, 16.358], [7.909, 3.753, 16.81], [4.491, 5.122, 19.824], [1.247, 3.539, 14.657], [8.275, 1.348, 16.102], [0.124, 1.452, 15.267], [9.109, 3.873, 17.533], [0.19, 7.282, 17.156], [4.604, 1.136, 12.736], [7.55, 1.397, 19.231]]}, "structure_after_r2SCAN": {"cell_angstrom": [10.5, 10.5, 29.0], "elements": "Si Si Si O Si O Si O O O O Si Si Si Si O O Si O Si Si O O Si O Si O O Si O O Si O Si O Si Si O Si Si Si O O O O O O O O Si O O O O Si O O O O O O O O O O O O O O O O O O Hf Hf O O O O O O O O O Hf O O O O O O O O Hf O O O Hf O Hf O O Hf O Hf Hf Hf O O O Hf O O Hf Hf O O Hf O O Hf Hf O O O Hf Hf O O Hf Hf O Hf O O O O Hf Hf O O Hf O O O B O O O O O O O B O B O B B B O B B O", "tags": "10111100011101110101110110100110100001000111000001010100100100000101011121111211211122212221211122121122112222222211222211212111121121211212122111111111111111111111", "positions_angstrom": [[2.901, 7.214, 11.4], [4.583, 10.281, 6.383], [5.481, 6.094, 11.253], [0.942, 0.465, 11.563], [9.739, 8.625, 12.307], [8.345, 3.75, 10.333], [7.96, 3.932, 8.769], [3.571, 0.845, 5.625], [2.392, 4.998, 7.887], [1.894, 3.98, 13.319], [5.882, 6.92, 9.922], [8.249, 6.175, 11.988], [2.43, 1.911, 6.142], [1.385, 1.644, 18.584], [4.447, 3.216, 10.655], [3.022, 0.616, 10.074], [4.439, 0.126, 7.986], [1.797, 4.492, 11.815], [9.932, 1.533, 7.642], [9.441, 3.713, 11.522], [9.837, 0.803, 11.443], [4.336, 6.89, 12.088], [4.771, 2.489, 9.164], [2.48, 10.429, 11.434], [5.262, 4.578, 10.758], [3.667, 1.329, 8.788], [3.158, 6.665, 9.896], [2.744, 3.464, 5.714], [8.448, 7.494, 6.94], [8.553, 7.587, 12.672], [3.535, 0.392, 12.592], [3.612, 7.319, 6.67], [1.834, 6.133, 11.968], [7.721, 10.218, 6.202], [0.664, 5.128, 6.022], [2.115, 6.365, 8.719], [6.062, 6.389, 8.409], [9.506, 2.222, 12.136], [2.249, 4.91, 6.263], [8.604, 1.15, 8.495], [9.87, 1.815, 6.038], [2.914, 3.723, 10.905], [10.287, 8.324, 10.797], [8.687, 6.364, 10.404], [9.361, 3.34, 5.7], [0.924, 1.578, 5.573], [7.606, 2.42, 8.31], [9.434, 7.773, 8.218], [8.337, 8.736, 5.9], [9.862, 7.217, 9.671], [4.711, 6.505, 7.549], [4.914, 2.187, 11.812], [7.852, 10.403, 7.814], [9.089, 10.125, 12.266], [9.651, 4.77, 6.444], [9.295, 4.494, 8.017], [0.651, 6.319, 9.353], [6.132, 10.405, 5.856], [3.072, 6.178, 5.614], [9.013, 4.871, 12.582], [4.128, 8.732, 6.084], [7.008, 7.414, 7.634], [8.808, 6.131, 6.11], [6.715, 4.896, 8.398], [2.352, 7.602, 7.68], [10.586, 8.596, 13.66], [8.712, 0.802, 5.458], [2.516, 8.787, 11.44], [2.51, 1.845, 7.769], [9.177, 0.816, 9.964], [6.7, 5.965, 12.271], [0.435, 4.077, 11.053], [9.174, 1.673, 23.011], [2.169, 9.921, 16.469], [9.361, 10.422, 18.682], [4.926, 6.882, 17.252], [5.8, 0.649, 13.356], [9.144, 3.424, 21.057], [3.422, 0.704, 17.172], [2.649, 1.524, 19.546], [1.49, 8.659, 23.085], [7.862, 0.605, 14.662], [7.308, 6.609, 18.274], [10.11, 5.118, 19.372], [5.299, 5.162, 21.541], [9.178, 8.666, 23.021], [9.142, 10.413, 21.065], [9.806, 2.019, 15.03], [6.419, 3.415, 21.245], [3.929, 1.666, 23.023], [9.147, 6.924, 21.056], [0.862, 0.312, 17.867], [1.174, 6.918, 21.256], [3.659, 3.43, 18.956], [10.1, 6.608, 17.257], [9.052, 0.359, 16.657], [3.93, 8.657, 23.011], [7.888, 6.915, 22.637], [5.132, 1.774, 19.35], [10.554, 5.17, 21.542], [1.65, 2.357, 14.924], [5.792, 1.323, 15.621], [7.883, 3.419, 22.637], [3.895, 6.895, 21.063], [3.613, 7.027, 18.767], [4.142, 10.381, 18.916], [10.554, 8.665, 21.554], [3.889, 10.418, 21.066], [3.89, 3.406, 21.057], [3.928, 5.153, 23.017], [10.555, 1.667, 21.549], [1.488, 1.668, 23.08], [1.485, 5.168, 23.075], [7.886, 10.417, 22.645], [9.417, 9.397, 15.152], [0.799, 0.204, 15.128], [1.167, 3.417, 21.259], [2.639, 10.413, 22.655], [6.739, 8.663, 23.069], [1.168, 10.415, 21.271], [6.071, 5.161, 17.53], [6.256, 1.82, 17.527], [6.733, 5.166, 23.066], [10.384, 8.646, 19.431], [9.175, 5.174, 23.008], [0.965, 4.956, 17.467], [6.563, 8.405, 17.323], [7.489, 4.796, 16.099], [3.2, 8.874, 15.0], [2.638, 6.909, 22.648], [9.105, 7.113, 18.987], [10.922, 8.649, 16.446], [5.298, 1.667, 21.547], [7.114, 3.752, 18.541], [6.736, 1.672, 23.07], [10.461, 1.844, 19.426], [5.041, 8.512, 19.428], [5.306, 8.661, 21.544], [8.902, 3.306, 19.03], [6.414, 10.416, 21.261], [5.887, 10.296, 17.785], [2.638, 3.413, 22.646], [6.42, 6.912, 21.246], [2.86, 8.904, 18.227], [1.426, 4.641, 15.576], [6.452, 0.862, 14.556], [4.852, 3.457, 17.321], [5.671, 8.716, 15.364], [7.902, 2.484, 16.254], [2.537, 5.183, 18.839], [8.06, 8.924, 18.642], [1.719, 3.039, 17.855], [1.882, 6.861, 17.173], [4.452, 8.764, 15.115], [8.093, 8.32, 16.017], [8.353, 3.82, 16.389], [4.977, 5.17, 19.367], [1.635, 3.705, 14.629], [8.675, 1.405, 15.654], [0.576, 1.548, 15.018], [9.543, 3.917, 17.13], [0.667, 7.427, 16.942], [4.738, 1.084, 12.608], [8.017, 1.443, 18.803]]}, "notes_on_the_results": {"known_limit": "The melt's height was fixed by an assumed volume for each oxide, mostly near its crystal's, so the added thickness largely repeats that input, and says little about which volumes suit a glass. Also, the blank's own HfO₂ opens about two Si–O–Si bridges a cell, and leaves about four more oxygens on one Si, so a gain in bridges against the blank needn't mean that a layer makes any. "}, "run_times": ["melt and quench of 2 cells with the learned potential PET-MAD, 64 runs (164 atoms): 2,351 to 4,803 s each on 4 vCPUs (AMD EPYC, Intel Xeon).", "r²SCAN relaxation, 128 runs (164 atoms): 96 to 655 s each on 16 vCPUs (AMD EPYC, Intel Xeon).", "HSE06 single point, 4 runs (164 atoms): 414 to 902 s each on 16 vCPUs (AMD EPYC, Intel Xeon)."]}